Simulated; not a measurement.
{"formula": "RbTi2Br9", "space_group": "P2/c", "property": "point defect", "of": {"defect": "Br vacancy", "site": ["Br", "4g", 0.2944, 0.4022, 0.4541]}, "method": {"name": "DD-RSH-CAM supercell at one k-point, with the atoms held where r²SCAN+rVV10 left them after a search in PBEsol, and corrected for its size", "program": "VASP 6.6.1, with our DFT code for the band gap and the permittivities, and pydefect 0.10.1 for the correction", "known_error": "Seven anion vacancies' levels were 0.2 eV from measured ones on average."}, "notes": ["VASP then ran DD-RSH-CAM on three of the defect's structures and on the perfect cell, with the atoms held. Those are the states that were stable in r²SCAN or might become so, and the hybrid hasn't tested any other charge. The valence-band top is the perfect cell's highest level, moved by r²SCAN's step from its k-point to the true top, and the gap of 3.9 eV is DD-RSH-CAM's by our DFT code. DD-RSH-CAM's share of exact exchange falls from 100% at short range to 23% at long range, which is the inverse of the crystal's electronic permittivity, and is half way between at 0.4 Å. Where a band edge is made of d levels whose shell isn't full, DD-RSH-CAM's gap can be far too wide: by 1 to 3 eV in the monoxides from MnO to NiO (Liu et al., 2020, J. Phys.: Condens. Matter 32, 015502). In our tests it is 0.7 eV too wide in TiO₂, whose shell is empty, and in LiCoO₂, whose cobalt has no moment, it is 6.5 eV where HSE06 gives 4.2.", "The remaining notes are on the crystal's structure and ground state.", "The gap of a halide in r²SCAN+rVV10 is typically 25 to 35% too narrow, by our tests."], "caution": "Some of these results are doubtful; see the notes after them.", "structure": {"cell": {"a": 9.571, "b": 6.518, "c": 12.564, "beta": 113.09}, "sites": [["Rb", "2e", 0, 0.0856, 0.25], ["Ti", "4g", 0.3233, 0.245, 0.6321], ["Br", "2f", 0.5, 0.4571, 0.25], ["Br", "4g", 0.1067, 0.3985, 0.6534], ["Br", "4g", 0.2036, 0.0782, 0.0553], ["Br", "4g", 0.2944, 0.4022, 0.4541], ["Br", "4g", 0.4112, 0.0904, 0.8443]], "relaxed_in": "r²SCAN+rVV10", "starting_structure": "a guess, made by putting other elements into another crystal's structure, and relaxing or resizing it with learned potentials"}, "values": {"host_band_gap_eV": 3.9, "stable_charges": [1, 0], "transition_levels": [{"charges": "+1/0", "above_valence_band_eV": 1.72, "below_conduction_band_eV": 2.18}]}, "ground_state": {"method": "r²SCAN+rVV10", "program": "our DFT code", "energy_above_hull_meV_per_atom": 5, "magnetic_order": "none"}, "notes_on_the_results": {"notes": ["Charges from +1 to −1 were calculated, in a supercell of 48 atoms whose images lie 11.6 Å apart. There, at one mean-value k-point, away from Γ, VASP relaxed seven defect structures with PBEsol, and then, with r²SCAN+rVV10, the best at each charge that the defect held. A relaxation stops, often at its first step in the second functional, once it is predicted to gain under 4 meV more in the first or 8 meV in the second, and that gain is counted. One that runs out of steps may have up to 50 meV left. The size correction (after Kumagai and Oba) uses a static permittivity of 6.6 to 10.7 by axis. Of three sites it is on the one that is lowest at a charge of +1, by 0.02 and 0.08 eV in PBEsol. Its other charges were started only there, and on another site its levels may differ. Of the five sites that Br has, only three were calculated.", "As the Fermi level rises through the gap, the defect's charge goes from +1 to 0. (+1/0) lies 1.72 eV above the valence-band top and 2.18 eV below the conduction-band bottom. No negative state was found to be stable in the gap (though the crossing (0/−1) lies only 0.18 eV inside the conduction band).", "Counting from the valence-band top, the study from r²SCAN+rVV10's energies, in HSE06's gap of 2.7 eV, has (+1/0) at 1.67 eV; (0/−1) at 2.55 eV. That puts (+1/0) 1.02 eV and (0/−1) 0.14 eV below HSE06's conduction-band bottom. Not all of that study's levels are settled.", "At a charge of +1, its nearest Ti (at first 2.38 Å away) moves about 0.55 Å outwards. At a charge of 0, with one unpaired electron and 96% of the atoms' spin on one Ti, its nearest Ti (at first 2.38 Å away) moves about 0.5 Å outwards.", "At a charge of −1, DD-RSH-CAM leaves a force of 1.9 eV/Å, net of any in the perfect cell, on an atom of a localised state that misses being stable by 0.18 eV, so that state might gain up to some tenths of an eV by relaxing."]}, "run_times": {"this_property": ["Our DFT code, r²SCAN DFPT permittivity and Born charges with their ground state (24 atoms, 24 k-points, further k-points of its own for the field's response): 59 s on 16 vCPUs (Intel Xeon).", "Our DFT code, RPA@r²SCAN dielectric matrix at one q-point with its ground state (24 atoms, 2 k-points, 3,008 empty bands, 100 eV screening cutoff): 8.1 min on 16 vCPUs (Intel Xeon).", "Our DFT code, DD-RSH-CAM single point (24 atoms, 12 k-points): 3.7 min on 32 vCPUs (Intel Xeon).", "Our DFT code, DD-RSH-CAM's screened stand-in single point with band energies (24 atoms, 12 k-points, bands at 3 k-points): 3.7 min on 32 vCPUs (Intel Xeon).", "Our DFT code, r²SCAN single point (24 atoms, 12 k-points): 10 s on 4 vCPUs (Intel Xeon).", "Our DFT code, r²SCAN single point (24 atoms, 60 k-points): 14 s on 16 vCPUs (Intel Xeon).", "Our DFT code, r²SCAN single point with band energies, 4 runs (24 atoms): from 10 s (45 k-points, bands at 4 k-points) to 16 s (12 k-points, bands at 55 k-points) on 16 vCPUs, summing to 54 s.", "Our DFT code, HSE06 single point with band energies (24 atoms, 12 k-points, bands at 3 k-points): 2.4 min on 32 vCPUs (Intel Xeon).", "Our DFT code, r²SCAN DFPT Γ-point phonons, permittivity and Born charges with their ground state (24 atoms, 24 k-points, further k-points of its own for the field's response): 94 s on 16 vCPUs (AMD EPYC).", "pydefect, finite-size charge corrections, 8 runs: 1 to 3 s each on 4 vCPUs, summing to 17 s.", "Its runs, timed or not, include those on the perfect crystal, and the semilocal search for the defect's structures."]}}